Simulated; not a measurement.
{"formula": "Na2ZnNiF6", "space_group": "P2_1/c", "property": "altermagnetism and spin splitting", "method": {"name": "r²SCAN+U (U = 2.4 eV on Ni)", "program": "dft", "known_error": "Its classing of a given order agreed with a second analysis for all 137 antiferromagnets in our tests, and r²SCAN overstated the largest splitting by 40% in the one metal that we set against photoemission (Yang et al., arXiv:2405.12575)."}, "notes": ["These values belong to the calculated collinear order, which may well not be the real one, and another order would have others.", "The remaining notes are on the crystal's structure and ground state.", "In our tests on five chlorides and bromides, the gap in r²SCAN with a U was up to 1.5 eV too narrow. We have tested no fluoride, whose gap may be several eV too narrow.", "r²SCAN+U can choose the wrong magnetic order, or give one to a crystal that really has none."], "structure": {"cell": {"a": 5.346, "b": 5.561, "c": 9.355, "beta": 124.76}, "sites": [["Na", "4e", 0.2679, 0.0614, 0.7501], ["Zn", "2a", 0, 0, 0], ["Ni", "2d", 0.5, 0, 0.5], ["F", "4e", 0.1442, 0.0374, 0.2513], ["F", "4e", 0.2524, 0.6989, 0.0555], ["F", "4e", 0.3616, 0.201, 0.056]], "relaxed_in": "r²SCAN+U (U = 2.4 eV on Ni)", "starting_structure": "a calculated one from the Alexandria database"}, "values": {"is_altermagnet": true, "largest_spin_moment_within_a_sphere_μB": 1.75, "wave_type": "d", "mean_splitting_in_the_top_1_eV_of_filled_states_eV": 0.009, "mean_splitting_in_the_bottom_1_eV_of_empty_states_eV": 0.003, "largest_splitting_in_those_filled_states_eV": 0.08, "is_clearly_below_other_sorts_of_order": false, "best_other_order_less_best_altermagnet_meV_per_magnetic_atom": -0.1}, "ground_state": {"method": "r²SCAN+U", "program": "dft", "energy_above_hull_meV_per_atom": 2, "magnetic_order": "antiferromagnetic"}, "notes_on_the_results": {"notes": ["In the calculated order, spins are parallel out to 5.35 Å, and opposed in all of the Ni–Ni pairs at 5.44 Å and in none at 5.56 Å. The real crystal's pattern can be another.", "It is an altermagnet, of d-wave type. No translation or inversion takes one spin's atoms to the other's, but a twofold screw rotation does. So the two spins' bands are split, with a sign that changes across two surfaces through Γ. Of the orders that were searched, the best that isn't an altermagnet lies within 0.5 meV per Ni of it, which is too close to rank. That compares the best order of each sort on the structure and k-points of the search's rougher runs, and so leaves out what each gains by relaxing. The two oppose about the same shares of the near pairs of spins, so a list of orders by those shares may show them as one. An order that alternates from cell to cell is no altermagnet. For each of the 7 distinct ways to double the cell, the one that is most like this order was also run, with no atom moved from this order's own relaxed structure. The lowest of those, which alternates across the (1 1 −1) planes, lies within 0.5 meV per Ni of it, which is too close to rank. The energy that is given for the best other order counts the lowest of the doubled cells too.", "The splittings leave out spin–orbit coupling, and are between each band and the same band of the other spin at its k-point. A mean splitting is over a mesh of 1,009 k-points that is skewed to keep off the planes where symmetry allows no splitting. The largest splitting found in the top 1 eV of the filled states is 0.080 eV, between −0.65 and −0.57 eV from the valence top, at a point near k = (0.47, 0.17, −0.13). Bands are paired in order of energy, which understates a splitting where they cross. Here k is in the reciprocal axes of the conventional cell."]}, "run_times": {"this_property": ["r²SCAN+U single point with band energies, 2 runs (20 atoms, 180 k-points, bands at 252 k-points, spin-polarised): 50 to 52 s each on 16 vCPUs (Intel Xeon).", "r²SCAN+U single point, 8 runs (spin-polarised): from 29 s to 61 s (both of those: 40 atoms, 48 k-points) on 16 vCPUs (Intel Xeon), summing to 5.1 min.", "Together these used 1.8 vCPU-hours."]}}